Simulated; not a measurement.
{"formula": "Y2Co12Si7", "space_group": "P-6", "property": "Bader charges", "method": {"name": "r²SCAN, with Bader's analysis of the density", "program": "our DFT code", "known_error": "In our tests on over 100 crystals, our DFT code's and VASP's mean charges of an element differed by 0.01 e in the median, and by about 0.3 e at most, in perchlorates, where our DFT code's match a calculation with all the electrons."}, "notes": ["Sites are numbered by element in the order of the structure's list, and are given only where an element's atoms differ by 0.05 e or more.", "A Bader charge is not an oxidation state: in a salt it's usually smaller, and in an alloy it also counts how the atoms share the space.", "Our own script averages the atoms' charges, and gives any maximum of the density on a bond between two like atoms of a non-metal or metalloid to those atoms.", "Electrons between the atoms, as in an electride, count as an atom's unless the density has a maximum there.", "The remaining notes are on the crystal's structure and ground state.", "r²SCAN puts the magnetic metals Cr, Fe and Co too low in energy beside many of their compounds, so one that has been made can seem unstable, most of all where that element is among its competing phases.", "r²SCAN can give a metal moments that are too large, or that the real one lacks, and can choose the wrong order."], "values": {"mean_charges_e": {"Y": 1.72, "Co": -0.42, "Si": 0.22}, "charges_of_unlike_sites_e": {"Co1": -0.53, "Co2": -0.68, "Co3": -0.5, "Co4": 0.04, "Si1": 0.63, "Si2": 0.15, "Si3": 0.15}, "mean_basin_volumes_Å3": {"Y": 13.4, "Co": 12.3, "Si": 12.0}}, "structure": {"cell": {"a": 9.032, "c": 3.664}, "sites": [["Y", "1a", 0, 0, 0], ["Y", "1d", "1/3", "2/3", 0.5], ["Co", "3j", 0.1021, 0.3881, 0], ["Co", "3j", 0.3894, 0.2044, 0], ["Co", "3k", 0.046, 0.7633, 0.5], ["Co", "3k", 0.5552, 0.122, 0.5], ["Si", "1e", "2/3", "1/3", 0], ["Si", "3j", 0.0633, 0.6197, 0], ["Si", "3k", 0.2685, 0.0399, 0.5]], "relaxed_in": "r²SCAN", "starting_structure": "a calculated one from the Alexandria database"}, "ground_state": {"method": "r²SCAN", "program": "our DFT code", "energy_above_hull_meV_per_atom": 36, "magnetic_order": "ferromagnetic"}, "run_times": {"this_property": ["Our DFT code, r²SCAN single point with Bader charges (21 atoms, 504 k-points, spin-polarised): 2.3 min on 16 vCPUs (AMD EPYC)."]}}